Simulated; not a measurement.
{"formula": "Ca4ZnAl3", "space_group": "Pmm2", "property": "plasma frequency and Fermi velocity", "method": {"name": "r²SCAN", "program": "The DFT code and BoltzTraP2 26.3.1", "known_error": "In our tests on 28 metals, its plasma frequencies missed the measured ones by 13% in the median and were mostly too high, most of all in the magnets Fe and FeSn, at 1.7 and 2.6 times the measured."}, "notes": ["BoltzTraP2 interpolated the bands from 432 irreducible k-points. The sums over the Fermi surface are at 300 K, without spin–orbit coupling. The plasma frequency is Drude's, unscreened. All electrons are taken to have one mean free path λ, which isn't calculated. Correlations that make electrons heavier are left out."], "structure": {"cell": {"a": 4.03, "b": 4.555, "c": 11.797}, "sites": [["Ca", "1a", 0, 0, 0], ["Ca", "1b", 0, 0.5, 0.3055], ["Ca", "1c", 0.5, 0, 0.5077], ["Ca", "1d", 0.5, 0.5, 0.8009], ["Zn", "1a", 0, 0, 0.711], ["Al", "1b", 0, 0.5, 0.5943], ["Al", "1c", 0.5, 0, 0.2168], ["Al", "1d", 0.5, 0.5, 0.0888]], "relaxed_in": "r²SCAN", "starting_structure": "a calculated one from the Alexandria database"}, "values": {"plasma_frequency_eV": 3.62, "rms_fermi_velocity_1e5_m_per_s": 5.29, "resistivity_times_mean_free_path_1e-16_ohm_m2": 22.1, "lowest_plasma_frequency_eV": 1.64, "highest_plasma_frequency_eV": 5.37, "resistivity_times_mean_free_path_along_best_axis_1e-16_ohm_m2": 11.8, "resistivity_times_mean_free_path_along_worst_axis_1e-16_ohm_m2": 67.8}, "ground_state": {"method": "r²SCAN", "program": "dft", "energy_above_hull_meV_per_atom": 36, "magnetic_order": "none"}, "notes_on_the_results": {"notes": ["The plasma frequency is 5.37 eV along a, 2.81 along b and 1.64 along c, with a root mean square of 3.62. On their own k-mesh, these sums have 0.49 states per eV and atom at the Fermi level.", "The resistivity times λ is 11.8 × 10⁻¹⁶ Ω m² along a, 27.8 along b and 67.8 along c, with a harmonic mean of 22.1."]}, "run_times": {"this_property": ["r²SCAN single point with band energies (8 atoms, 200 k-points, bands at 72 k-points): 25 s on 4 vCPUs (AMD EPYC).", "r²SCAN single point with band energies, 4 runs (8 atoms, 200 k-points): from 16 s (bands at 432 k-points) to 22 s (bands at 320 k-points) on 16 vCPUs (AMD EPYC), summing to 74 s.", "BoltzTraP2, band interpolation and Boltzmann transport, 3 runs (8 atoms, 6 bands): from 4 s (72 irreducible k-points) to 5 s (432 irreducible k-points) on 4 vCPUs (AMD EPYC), summing to 13 s.", "Together these used 22 vCPU-minutes."]}}